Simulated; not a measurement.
{"formula": "FeNi8Pt2", "space_group": "C2/m", "property": "magnetocrystalline anisotropy and orbital moments", "method": {"name": "r²SCAN with spin–orbit coupling, in the projected form, by second variation, summed by tetrahedra", "program": "dft", "known_error": "On 20 ferromagnetic metals in our tests, given their measured structures and orders, it had the measured easy direction for 16 and the anisotropy constant within a factor of two for 10, but another order can reverse its sign. r²SCAN has no unique form for spins that can tilt. On 60 random magnets with small cells, in the DFT code but with smearing, older PAW data and coarser k-meshes, the spin–orbit part in its multicollinear form, which we trust less, differed from the projected form's by a median of 21%, and had the other sign for 6. In the projected form, second variation came within 10% of self-consistent runs for 56 of the 58 of those that had both."}, "notes": ["The anisotropy field is 2K/M, the magnetic hardness is √(K/μ₀M²), and the bound on the energy product is for a coercivity as large as that field.", "With so heavy an element, second variation can be a third off a self-consistent result.", "The anisotropy is for 0 K, and includes the dipolar energy. We haven't tested the orbital moments against measurements.", "An element's sites are numbered as they come in the structure.", "The remaining notes are on the crystal's structure and ground state.", "r²SCAN puts the magnetic metals Cr, Fe and Co too low in energy beside many of their compounds, so one that has been made can seem unstable, most of all where that element is among its competing phases.", "r²SCAN can give a metal moments that are too large, or that the real one lacks, and can choose the wrong order."], "structure": {"cell": {"a": 12.962, "b": 3.6, "c": 5.703, "beta": 105.88}, "sites": [["Fe", "2a", 0, 0, 0], ["Ni", "4i", 0.0854, 0, 0.4448], ["Ni", "4i", 0.1761, 0, 0.9126], ["Ni", "4i", 0.3689, 0, 0.8256], ["Ni", "4i", 0.458, 0, 0.2709], ["Pt", "4i", 0.2778, 0, 0.3549]], "relaxed_in": "r²SCAN", "starting_structure": "a calculated one from the Alexandria database"}, "values": {"anisotropy_constant_MJ_per_m3": 2.2, "anisotropy_energy_meV_per_magnetic_atom": 0.2, "easy_axis": "[0.30 0 1]", "hard_axis": "b", "direction_is_clear_of_the_k_point_error": true, "anisotropy_field_T": 6.2, "magnetic_hardness_parameter": 1.87, "bound_on_the_energy_product_kJ_per_m3": 157, "spin_magnetisation_T": 0.89, "orbital_moments_μB": {"spins along [0.30 0 1]": {"Fe": 0.048, "Ni1": 0.044, "Ni2": 0.039, "Ni3": 0.047, "Ni4": 0.032, "Pt": 0.086}, "spins along [−0.88 0 1]": {"Fe": 0.053, "Ni1": 0.037, "Ni2": 0.029, "Ni3": 0.031, "Ni4": 0.053, "Pt": 0.095}}}, "ground_state": {"method": "r²SCAN", "program": "dft", "energy_above_hull_meV_per_atom": 30, "magnetic_order": "ferromagnetic"}, "notes_on_the_results": {"notes": ["Spin–orbit coupling is added to the collinear state by second variation. In r²SCAN the spin moments within atomic spheres are Fe 3.19, Ni1 0.83, Ni2 0.83, Ni3 0.81, Ni4 0.84, Pt 0.31 μB. The magnetic atoms are taken to be those of Fe, Ni1, Ni2, Ni3 and Ni4.", "The easiest direction is [0.30 0 1]. Spins along [−0.88 0 1] cost 0.195 meV per magnetic atom more, and along b, the hardest, 0.249. The barrier between the first two is K = 2.20 MJ/m³, to within about 0.27 from the k-points and how they are summed.", "In meV per magnetic atom, the energy along [−0.88 0 1] less that along [0.30 0 1] is made of +0.148 from spin–orbit coupling in second variation with smearing, +0.048 from removing the smearing and +0.000 from the dipolar fields between the atoms (without a sample's shape). Half the change in each element's spin–orbit energy is Fe −0.009, Ni +0.019, Pt +0.121. That splits what two elements cause together equally between them, and would add up to the first part if second order were exact.", "Orbital moments are means over a site's atoms, projected on orthogonalised (Löwdin) atomic orbitals, in second variation, and positive where parallel to the atom's spin.", "The dipolar part is summed over the spin density of the run without spin–orbit coupling. It leaves out each atom's field on itself, taking an atom to be all the points that lie nearest to it.", "In its projected form, r²SCAN sees the spin density only along the direction that is being tested, so a tilt of the spins away from that direction has no exchange field.", "The finest k-mesh has 9,072 points. The directions' energies are summed on it by tetrahedra, which have no smearing but converge more slowly with the k-mesh. The density, the spin and orbital moments and the elements' shares have a Gaussian smearing of 0.1 eV. The PAW data and the cutoff, of 627 eV, are the defaults of the DFT code."]}, "run_times": {"this_property": ["r²SCAN single point (11 atoms, 336 k-points, spin-polarised): 38 s on 8 vCPUs (Intel Xeon).", "NumPy and SciPy, dipolar sum over the spin density: 5 s on 8 vCPUs (Intel Xeon).", "r²SCAN single point with force-theorem magnetic anisotropy, continued from the converged state, 2 runs (11 atoms, 336 k-points, spin-polarised): 13 min (2,688-point k-mesh for the non-self-consistent bands) and 20 min (9,072-point k-mesh for the non-self-consistent bands) on 8 vCPUs (Intel Xeon).", "Together these used 4.6 vCPU-hours."]}}